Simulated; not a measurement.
{"formula": "Mo4CrSi3", "space_group": "I4/mcm", "property": "magnetic moments under pressure", "method": {"name": "r²SCAN, from cells of slightly less and more volume with the shape and atoms relaxed, at 0 K", "program": "dft", "known_error": "In our tests of r²SCAN on three strongly magnetic metals, the net moment's fall with pressure was within 12% of the measured one in two of them, but three times too small in YFe₂, and in 29 crystals whose d ln m/d ln V was 1 or more, another meta-GGA found no magnetic order in half, and typically differed by a factor of two in the rest."}, "notes": ["The remaining notes are on the crystal's structure and ground state.", "r²SCAN can give a metal moments that are too large, or that the real one lacks, and can choose the wrong order."], "values": {"log_moment_slope_with_log_volume": 2.59, "hydrostatic_bulk_modulus_GPa": 231}, "structure": {"cell": {"a": 9.6, "c": 4.805}, "sites": [["Mo", "16k", 0.0792, 0.2259, 0], ["Cr", "4b", 0, 0.5, 0.25], ["Si", "4a", 0, 0, 0.25], ["Si", "8h", 0.1617, 0.6617, 0]], "relaxed_in": "r²SCAN", "starting_structure": "a guess, made by putting other elements into another crystal's structure, and relaxing or resizing it with learned potentials"}, "ground_state": {"method": "r²SCAN", "program": "dft", "energy_above_hull_meV_per_atom": 0, "magnetic_order": "antiferromagnetic"}, "notes_on_the_results": {"notes": ["With 2% less and more volume (steps of 0.02 in ln V), and the shape and atoms relaxed, in the same magnetic order, the pressure changes by +4.82 and −4.42 GPa, which is a bulk modulus of 231 GPa. Each 1% of volume changes a by 0.30% and c by 0.39%.", "The integral of the spin density's size, which is 0.38 μB per atom, changes by −5.35% when squeezed and by +5.00% when stretched, so d ln m/d ln V is 2.59."]}, "run_times": {"this_property": ["r²SCAN relaxation in a fixed cell, 6 runs (32 atoms, 192 k-points, spin-polarised): from 76 s (2 steps) to 1.9 min (3 steps) on 16 vCPUs (AMD EPYC), summing to 9.3 min."]}}